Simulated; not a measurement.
{"formula": "TlCuCr4Se8", "space_group": "F-43m", "property": "plasma frequency and Fermi velocity", "method": {"name": "r²SCAN", "program": "The DFT code and BoltzTraP2 26.3.1", "known_error": "In our tests on 28 metals, its plasma frequencies missed the measured ones by 13% in the median and were mostly too high, most of all in the magnets Fe and FeSn, at 1.7 and 2.6 times the measured."}, "notes": ["BoltzTraP2 interpolated the bands from 72 irreducible k-points. The sums over the Fermi surface are at 300 K, without spin–orbit coupling. The plasma frequency is Drude's, unscreened. All electrons are taken to have one mean free path λ, which isn't calculated. Correlations that make electrons heavier are left out.", "These are the figures of the magnetic order that is given, and can change much with that order.", "The remaining notes are on the crystal's structure and ground state.", "r²SCAN can give a metal moments that are too large, or that the real one lacks, and can choose the wrong order."], "caution": "Some of these results are doubtful; see the notes after them.", "structure": {"cell": {"a": 10.686}, "sites": [["Tl", "4a", 0, 0, 0], ["Cu", "4c", 0.25, 0.25, 0.25], ["Cr", "16e", 0.6203, 0.6203, 0.6203], ["Se", "16e", 0.3833, 0.3833, 0.3833], ["Se", "16e", 0.8583, 0.8583, 0.8583]], "relaxed_in": "r²SCAN", "starting_structure": "a calculated one, made by putting other elements into a structure from the Materials Project or the Crystallography Open Database and relaxing it with the learned potential PET-OMat"}, "values": {"plasma_frequency_eV": 0.59, "rms_fermi_velocity_1e5_m_per_s": 1.97, "resistivity_times_mean_free_path_1e-16_ohm_m2": 415, "spin_polarisation_of_current_percent": -72}, "ground_state": {"method": "r²SCAN", "program": "dft", "energy_above_hull_meV_per_atom": 17, "magnetic_order": "ferromagnetic"}, "notes_on_the_results": {"notes": ["The mean plasma frequency is 0.22 eV for the majority spin and 0.55 eV for the minority spin, which add in squares. In these sums the two spins have 0.06 and 0.01 states per eV and atom, with root-mean-square velocities of 0.81 and 4.49 × 10⁵ m/s. With one relaxation time, the current's spin polarisation is 72%, in favour of the minority spin.", "In this method it has few carriers, whose number rests on a slight overlap of the bands, so these figures are only rough.", "The remaining notes are on the crystal's structure and ground state.", "The ground state's bands, in r²SCAN, touch or overlap only slightly, and that functional can close a real gap.", "Spin–orbit coupling takes the ground state's density of states at the Fermi level from 0.07 to 0.01 per eV per atom."]}, "run_times": {"this_property": ["r²SCAN single point with band energies, 5 runs (14 atoms, 8×8×8 k-mesh, spin-polarised): from 20 s (bands at 16 k-points) to 2.0 min (bands at 320 k-points) on 16 vCPUs (Intel Xeon), summing to 5.5 min.", "BoltzTraP2, band interpolation and Boltzmann transport, 3 runs (14 atoms, 7 bands): from 2 s (16 irreducible k-points) to 4 s (72 irreducible k-points) on 4 vCPUs, summing to 8 s.", "Together these used 89 vCPU-minutes."]}}